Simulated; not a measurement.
{"formula": "CoSn", "space_group": "P6/mmm", "property": "a calculation that gave no result", "of": {"calculation": "magnetocrystalline anisotropy", "settings": {"functional": "r2SCAN", "self-consistent": false}}, "method": {"name": "magnetocrystalline anisotropy, for the crystal as relaxed in r²SCAN", "program": "dft"}, "notes": ["The remaining notes are on the crystal's structure and ground state.", "r²SCAN puts the magnetic metals Cr, Fe and Co too low in energy beside many of their compounds, so one that has been made can seem unstable, most of all where that element is among its competing phases. r²SCAN puts grey tin, the reference for Sn, about 0.1 eV per atom too far below white tin, the metal (against the real difference in Mehl et al., arXiv:2010.07168). So a metal's formation energy can be about 0.1 eV too high for each Sn atom, as our fit to measured intermetallics also finds, with a wide scatter. That changes its energy above the hull only where elemental Sn is a competing phase."], "caution": "The crystal's structure or ground state is in some doubt; see the notes after the results.", "structure": {"cell": {"a": 5.246, "c": 4.194}, "sites": [["Co", "3f", 0.5, 0, 0], ["Sn", "1a", 0, 0, 0], ["Sn", "2d", "1/3", "2/3", 0.5]], "relaxed_in": "r²SCAN", "starting_structure": "a calculated one from the Materials Project"}, "ground_state": {"method": "r²SCAN", "program": "dft", "energy_above_hull_meV_per_atom": 64, "magnetic_order": "antiferromagnetic", "kind_of_order_is_decided_in_this_method": false}, "notes_on_the_results": {"notes": ["The anisotropy is not settled, since the spins' response to spin–orbit coupling comes out unstable. An unstable response may be the method's fault, or the calculated collinear order may be no minimum.", "The remaining notes are on the crystal's structure and ground state.", "Learned potentials relaxed some other structures of this formula and put them higher, and DFT didn't calculate them, so one may still be lower.", "The magnetic order is undecided, since the lowest states are too close to rank with confidence. DFT often gives a metal weak moments that the real one lacks, so this one's may not be real."]}, "run_times": {"this_calculation": ["r²SCAN single point with force-theorem magnetic anisotropy, stopped by an error, 3 runs (12 atoms, 180 k-points, spin-polarised): 60 s to 1.9 min each on 16 vCPUs, summing to 4.0 min."]}}